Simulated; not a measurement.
{"formula": "Mg3Al2Si3O12", "space_group": "Ia-3d", "property": "effective masses", "method": {"name": "r²SCAN without spin–orbit coupling or phonons, as the bare bands' conductivity masses, averaged over each edge's carriers at 300 K", "program": "The DFT code and BoltzTraP2 26.3.1", "known_error": "We have no test on bands as narrow as its holes', whose masses depend strongly on the functional, and whose real carriers often hop as small polarons, while in our tests the electrons' masses of 12 semiconductors were 8% off HSE06's."}, "notes": ["The distance to the next band is the least at one k-point, among the states within 0.1 eV of the edge.", "The remaining notes are on the crystal's structure and ground state.", "The gap in r²SCAN is typically 20 to 30% too narrow, by our tests."], "structure": {"cell": {"a": 11.449}, "sites": [["Mg", "24c", 0.125, 0, 0.25], ["Al", "16a", 0, 0, 0], ["Si", "24d", 0.375, 0, 0.25], ["O", "96h", 0.033, 0.5506, 0.3467]], "relaxed_in": "r²SCAN", "starting_structure": "a measured one from the Crystallography Open Database"}, "values": {"electron_mass_mₑ": 0.42, "electron_density_of_states_mass_mₑ": 0.41, "effective_density_of_conduction_states_at_300_K_per_cm3": 6.6e+18, "conduction_bottom_at": "Γ", "distance_to_the_next_conduction_band_eV": 2.12, "hole_mass_mₑ": 8.2, "hole_density_of_states_mass_mₑ": 13, "effective_density_of_valence_states_at_300_K_per_cm3": 1.1e+21, "valence_top_at": "H", "distance_to_the_next_valence_band_eV": 0.0}, "ground_state": {"method": "r²SCAN", "program": "dft", "energy_above_hull_meV_per_atom": 17, "magnetic_order": "none"}, "notes_on_the_results": {"notes": ["Two bands meet at the valence top."]}, "run_times": {"this_property": ["r²SCAN single point with band energies, 7 runs (80 atoms, 3×3×3 k-mesh): from 9 s (bands at 1 k-point) to 2.9 min (bands at 320 k-points) on 16 vCPUs (AMD EPYC), summing to 10 min.", "BoltzTraP2, band interpolation and Boltzmann transport (80 atoms, 17 bands, 126 irreducible k-points): 4 s on 4 vCPUs (AMD EPYC).", "Together these used 2.7 vCPU-hours."]}}